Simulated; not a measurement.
{"formula": "Ba2YbCu3O7", "space_group": "Pmmm", "property": "surface energy and work function", "of": {"face": "(0 1 0)", "terminations": ["Ba2YbO3, with Cu3O4 at 1.93 Å beneath it as cut", "Cu3O4, with Ba2YbO3 at 1.93 Å beneath it as cut"]}, "method": {"name": "r²SCAN on a slab", "program": "dft", "known_error": "In our r²SCAN tests on four faces of Fe and Ni, work functions were 0.25 to 1.0 eV too low, and Fe's mean surface energy matched measurement; other magnets' are untested."}, "notes": ["The slab was started in the crystal's magnetic order, and no other was tried at the face.", "Its f electrons can settle in other orbitals than the crystal's, which isn't checked directly. In our tests that moved a metal's surface energy by about 0.1 J/m², and made an oxide's far too high.", "The surface stress is rough: in our test on one face of a metal, it went from 0.8 to 1.9 N/m with the mesh and the thickness.", "The moments are sizes, for each element's outermost atoms, however deep those lie. Each is within a sphere whose radius is about 0.4 of its atom's shortest bond, so a change in that bond at the face changes the value by that alone.", "The cut breaks 13.6 Ba–O (2.72 to 3.00 Å), 6.8 Cu–O (1.93 to 1.95 Å) and 4.5 Yb–O (2.38 Å) bonds per nm², for the two new faces together.", "The slab's two sides differ, so its energy and stress are their means, and any pair of numbers is in the order of the terminations.", "The slab is bare and stoichiometric. A learned potential (PET-OMat) chose its cut and starting positions, from which r²SCAN relaxed it, with its middle held. A reconstruction may have been missed, and no other thickness was tried.", "The values leave out spin–orbit coupling.", "The remaining notes are on the crystal's structure and ground state.", "r²SCAN binds trivalent Yb too weakly, by about 0.6 eV for each Yb atom beyond its usual error, and divalent YbCl₂ by 0.4, in our tests against measurement. It also puts Yb's filled 4f levels too high, which narrows the gap of a compound of divalent Yb or closes it. r²SCAN binds monovalent Cu in oxides too weakly against divalent Cu and the metal, by about 0.1 eV for each Cu atom in our test against measurement. So it makes Cu₂O unstable against CuO and Cu, though the real one is stable.", "r²SCAN can give a metal moments that are too large, or that the real one lacks, and can choose the wrong order."], "caution": "The crystal's structure or ground state is in some doubt; see the notes after the results.", "structure": {"cell": {"a": 3.801, "b": 3.858, "c": 11.616}, "sites": [["Ba", "2q", 0, 0, 0.3173], ["Yb", "1a", 0, 0, 0], ["Cu", "1h", 0.5, 0.5, 0.5], ["Cu", "2t", 0.5, 0.5, 0.1427], ["O", "1d", 0.5, 0, 0.5], ["O", "2r", 0, 0.5, 0.1197], ["O", "2s", 0.5, 0, 0.12], ["O", "2t", 0.5, 0.5, 0.3406]], "relaxed_in": "r²SCAN", "starting_structure": "a calculated one from the Open Quantum Materials Database", "slab": {"atoms": 78, "thickness_A": 11.6, "surface_cell": {"a": 7.6, "b": 11.62, "gamma": 90.0}}}, "values": {"mean_surface_energy_J_per_m2": 1.16, "work_function_eV": [2.55, 6.25], "mean_tensile_surface_stress_averaged_over_directions_N_per_m": 2.5, "outer_atoms_move_out_from_slab_middle_A": [{"Ba": -0.08, "Yb": -0.2, "O": 0.04}, {"O": {"least": -0.11, "greatest": 0.21}, "Cu": -0.04}], "moment_within_spheres_of_topmost_atoms_μB": [{"Yb": 0.77, "Cu": {"least": 0.06, "greatest": 0.48}}, {"Yb": 0.88, "Cu": 0.48}], "their_moment_within_spheres_in_the_crystal_μB": [{"Yb": 0.88, "Cu": {"least": 0, "greatest": 0.41}}, {"Yb": 0.88, "Cu": {"least": 0, "greatest": 0.41}}]}, "ground_state": {"method": "r²SCAN", "program": "dft", "energy_above_hull_meV_per_atom": 9, "magnetic_order": "antiferromagnetic"}, "notes_on_the_results": {"notes": ["The remaining notes are on the crystal's structure and ground state.", "With an open 4f shell on Yb, the crystal may really have a gap: in our tests r²SCAN left none in NaYbS₂, to which HSE06 gave 2.2 eV.", "Spin–orbit coupling takes the ground state's density of states at the Fermi level from 0.20 to 0.13 per eV per atom."]}, "run_times": {"this_property": ["The learned potential PET-OMat, first guess at the structure, which DFT may not use (26 atoms): 12 s on 4 vCPUs (AMD EPYC).", "The learned potential PET-OMat, screening and relaxations of candidate slabs, 4 runs: from 44 s (at most 96 atoms, 1 face) to 3.6 min (at most 127 atoms, 5 faces) on 16 vCPUs (AMD EPYC), summing to 8.7 min.", "r²SCAN relaxation in a fixed cell, 5 runs (spin-polarised, cell with vacuum): from 1.7 min (26 atoms, 49 k-points, 5 steps) to 15 min (78 atoms, 15 k-points, 7 steps) on 16 vCPUs (AMD EPYC), summing to 50 min.", "r²SCAN single point, 8 runs (spin-polarised): from 1.9 min (26 atoms, 100 k-points, cell with vacuum) to 17 min (78 atoms, 40 k-points, cell with vacuum) on 16 vCPUs (AMD EPYC), summing to 71 min.", "Together these used 35 vCPU-hours.", "These runs were for 5 cuts of its faces together."]}}